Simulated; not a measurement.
{"formula": "Mg3Mn2O8", "space_group": "Cmce", "property": "relaxed structure and formation energy", "method": {"name": "r²SCAN+U (U = 1.7 eV on Mn)", "program": "dft", "known_error": "On oxides and halides with a U in our tests, it missed measured formation enthalpies by 0.03 eV per atom and volumes by 1% on average. Its competing phases and elements may have used any of our builds. Put on one zero, their energies agreed within 0.13 meV per atom in nine of ten, but about one magnetic run in fifty ended in another state."}, "notes": ["A learned potential took the relaxation's first steps, and DFT finished it. No distortion of lower symmetry was looked for, except any that an order of spins or orbitals brings, so the crystal may be unstable against one.", "The hull is built from a list of measured and predicted phases of these elements, in the same method. Most of those were relaxed by a learned potential and then loosely by DFT, which in a few left the potential's cell as it was.", "The energies of the metals with a U, and of O₂, F₂ and Cl₂, each have a shift that is fitted to measured formation enthalpies.", "A label such as Mg1 counts that element's sites, in the structure's order.", "The formation energy is relative to hcp Mg, Mn's fitted energy and O₂'s fitted energy.", "Its gap is called direct or indirect in the zone of the magnetic cell, which is twice as large as the crystal's primitive cell and folds its bands.", "In our tests on oxides, the gap in r²SCAN with a U missed measured ones by 0.5 eV on average, and was about as often too wide as too narrow.", "r²SCAN+U can choose the wrong magnetic order, or give one to a crystal that really has none."], "caution": "Some of these results are doubtful; see the notes after them.", "values": {"formation_energy_eV_per_atom": -2.114, "energy_above_hull_meV_per_atom": 205, "band_gap_eV": 1.43, "gap_is_direct": true, "least_direct_gap_eV": 1.43, "density_g_per_cm3": 3.68, "volume_Å3_per_atom": 10.77, "magnetic_order": "antiferromagnetic", "kind_of_order_is_decided_in_this_method": true, "net_moment_μB_per_formula_unit": 0.0, "dimensions_of_bonding": 3, "is_polar": false, "nearest_neighbours_Å": {"Mn–O": 1.68, "Mg–O": 2.01}, "neighbours": {"Mg1": "6 O (2 at 2.03 and 4 at 2.12 Å) [MgO₆ octahedron, angles 79 to 101°]", "Mg2": "6 O (2 at 2.01, 2 at 2.09 and 2 at 2.13 Å) [MgO₆ octahedron, angles 84 to 98°]", "Mn": "4 O (3 at 1.68 and 1 at 1.77 Å) [MnO₄ tetrahedron]", "O1": "1 Mn at 1.77 Å and 3 Mg (1 at 2.03 and 2 at 2.13 Å)", "O2": "1 Mn at 1.68 Å and 2 Mg at 2.01 Å", "O3": "1 Mn at 1.68 Å and 2 Mg at 2.09 and 2.12 Å"}, "shortest_distances_of_other_pairs_Å": {"Mg–Mg": 2.98, "Mg–Mn": 3.31, "Mn–Mn": 3.36}, "lowest_mixture_of_other_formulas": [{"formula": "Mg2MnO4", "space_group": "P4_122", "share_of_atoms": 0.538, "formation_energy_eV_per_atom": -2.598, "structure_is_by_analogy": true}, {"formula": "MgMnO3", "space_group": "R-3", "share_of_atoms": 0.385, "formation_energy_eV_per_atom": -2.39, "structure_is_from": "the Materials Project"}, {"formula": "O2", "share_of_atoms": 0.077}], "energy_above_that_mixture_meV_per_atom": 205}, "structure": {"cell": {"a": 6.03, "b": 11.301, "c": 8.221}, "sites": [["Mg", "4a", 0, 0, 0], ["Mg", "8e", 0.25, 0.1367, 0.25], ["Mn", "8f", 0, 0.12, 0.6202], ["O", "8f", 0, 0.0039, 0.2472], ["O", "8f", 0, 0.2467, 0.7281], ["O", "16g", 0.2278, 0.1187, 0.5029]], "relaxed_in": "r²SCAN+U (U = 1.7 eV on Mn)", "before_relaxation": {"source": "a guess, made by putting other elements into another crystal's structure, and relaxing or resizing it with learned potentials", "space_group": "Cmce", "cell": {"a": 6.027, "b": 11.34, "c": 8.248}, "sites": [["Mg", "4a", 0, 0, 0], ["Mg", "8e", 0.25, 0.1345, 0.25], ["Mn", "8f", 0, 0.1214, 0.6192], ["O", "8f", 0, 0.001, 0.2482], ["O", "8f", 0, 0.2494, 0.7232], ["O", "16g", 0.2281, 0.1183, 0.5014]]}}, "notes_on_the_results": {"notes": ["Through its 6 O, each Mg shares edges with 4 Mg, and corners with 6 Mn. Through its 4 O, Mn shares corners with 9 Mg.", "Learned potentials relaxed some other structures of this formula and put them higher, and DFT didn't calculate them. The nearest is in space group R-3m, and is estimated to lie about 85 meV per atom higher.", "The relaxed crystal is itself among the listed phases, one built by analogy with a form of Mg₃V₂O₈.", "Occupations of the d shells' natural orbitals, out of 1 for each spin, with U = 1.7 eV on Mn: Mn, majority 0.99 × 2, 0.48 × 2, 0.46 and minority 0.38 × 2, 0.36, 0.26 × 2.", "The electrons with a U may settle in several states, and this is the lowest that a search found in this cell."]}, "run_times": {"relaxation_and_ground_state": ["The learned potential PET-OMat, first guess at the structure, which DFT may not use (26 atoms): 11 s on 4 vCPUs (AMD EPYC).", "r²SCAN+U single point, 9 runs (26 atoms): from 10 s (24 k-points, light settings) to 21 s (24 k-points, spin-polarised, light settings) on 4 vCPUs (AMD EPYC), summing to 2.5 min.", "r²SCAN+U single point, 10 runs (spin-polarised): from 8 s (52 atoms, 12 k-points, light settings) to 31 s (52 atoms, 72 k-points) on 16 vCPUs (AMD EPYC), summing to 2.2 min.", "r²SCAN+U search for the lowest filling of the orbitals, 2 runs (spin-polarised, light settings): 37 s (26 atoms, 12 k-points) and 51 s (52 atoms, 8 k-points) on 4 vCPUs (AMD EPYC).", "r²SCAN+U relaxation (26 atoms, 45 k-points, spin-polarised, 6 steps): 14 s on 16 vCPUs (AMD EPYC).", "r²SCAN+U single point with band energies, 2 runs (52 atoms, 72 k-points, spin-polarised): 28 s (bands at 8 k-points) and 41 s (bands at 42 k-points) on 16 vCPUs (AMD EPYC).", "Together these used 74 vCPU-minutes."]}}